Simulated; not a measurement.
{"formula": "NaN3", "space_group": "C2/m", "property": "orbital make-up of the electronic states", "method": {"name": "r²SCAN, with Löwdin's projections of the states", "program": "our DFT code", "known_error": "In our tests on 61 crystals, our DFT code and VASP agreed within 0.05 eV on a centre and 1 point on a share nine times in ten, but another choice of orbitals often changes a share by 10 to 60% of itself, and typically moves a centre by 0.1 eV, or by 0.3 for an early metal's d and 0.7 for a metal's p."}, "notes": ["Our DFT code projects the states on free atoms' orbitals, made orthogonal by Löwdin's method, and our own script averages over energy, so counts and shares are approximate.", "A shell's centre is the mean energy of the middle 80% of its filled states, over all its element's atoms, and its marks are the means around their 10% and 90% points. Its count includes its share of the bonds, so a formally empty shell has one too.", "What a shell has below the lowest energy that is counted, as in the 2s bands of N, O and F, is left out, so its count can be short.", "Energies are from the valence-band top, and states are counted down to −12 eV. A shell may have gaps between its marks, so its centre is a mean and needn't be a level. Weight in a distant band can pull a mark far out, and the centre too.", "The shares of the highest filled and the lowest empty state are means over any states that are degenerate with them. Those within 0.3 eV can differ, since a flatter band nearby can outweigh that state.", "The rest of the states lies in shells that aren't named, such as most elements' outer s, or in no orbital, as between the atoms. Most metals' empty p shells aren't projected on, so their neighbours' counts and shares take in part of that weight.", "The remaining notes are on the crystal's structure and ground state.", "r²SCAN makes azides too stable beside N₂. So an azide can seem stable though the real one would release energy by giving off N₂.", "The gap in r²SCAN is typically 20 to 30% too narrow, by our tests."], "values": {"filled_shells": {"N 2p": {"electrons_per_atom": 3.3, "centre_eV": -4.21, "lower_mark_eV": -7.1, "upper_mark_eV": -0.3}}, "shares_within_0.3_eV_of_the_valence_band_top_percent": {"N 2p": 99, "the rest": 1}, "shares_within_0.3_eV_of_the_conduction_band_bottom_percent": {"N 2p": 77, "the rest": 23}, "shares_of_the_highest_filled_state_percent": {"N 2p": 99, "the rest": 1}, "shares_of_the_lowest_empty_state_percent": {"N 2p": 76, "the rest": 24}}, "structure": {"cell": {"a": 6.126, "b": 3.651, "c": 5.2, "beta": 105.74}, "sites": [["Na", "2a", 0, 0, 0], ["N", "2d", 0, 0.5, 0.5], ["N", "4i", 0.3941, 0, 0.2753]], "relaxed_in": "r²SCAN", "starting_structure": "a calculated one from the Materials Project"}, "ground_state": {"method": "r²SCAN", "program": "our DFT code", "energy_above_hull_meV_per_atom": 0, "magnetic_order": "none"}, "run_times": {"this_property": ["Our DFT code, r²SCAN single point with density of states (4 atoms, 320 k-points, 3,564-point k-mesh for the density of states): 6 s on 16 vCPUs (AMD EPYC)."]}}